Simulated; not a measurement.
{"formula": "MgAl2Si2", "space_group": "P-3m1", "property": "optical response and colour of a metal", "method": {"name": "r²SCAN", "program": "dft", "known_error": "In our tests on 21 metals, its reflectance near 633 nm missed the measured one by 4 percentage points in the median, but by 19 to 28 in copper, TiN and AuAl₂, and in an earlier test by 38 in VN."}, "notes": ["The spectrum is that of independent particles, without local fields or spin–orbit coupling. The free electrons' damping isn't calculated, but taken as 0.1 eV. The transitions between bands are smeared by 0.1 eV, and their lifetimes, which would smooth peaks and dips, are left out.", "A reflectance is a flat surface's at normal incidence, and the colour is that of its mirror reflection in daylight. They and ε are means over polarisations. The film is free-standing and has that mean ε, and the sunlight is AM1.5G. The sphere is far smaller than the wavelength, and a value for a range is a mean over photon energy.", "The lowest plasmon is taken as the first energy at which ε₁ rises through zero with an ε₂ under 2, or under 5 if that zero is sharp. The strongest peak of energy loss can lie far higher. Over 8 eV ε₁ often grazes zero, so the plasmon can be many eV wide, and another zero could have counted. Its energy hasn't been tested against measurement."], "values": {"unscreened_plasma_energy_of_free_electrons_eV": 1.91, "polarisation_of_plasmon_and_onset": "none, as they are those of the mean ε", "lowest_plasmon_eV": 15.55, "interband_onset_eV": null, "reflectance_percent": {"450 nm": 60, "550 nm": 54, "633 nm": 49, "650 nm": 48}, "permittivity_at_633_nm": {"ε1": 31, "ε2": 7.8}, "interband_ε2": {"0.5 eV": 1.1, "0.75 eV": 0.41, "1 eV": 0.34, "1.25 eV": 0.6, "1.5 eV": 1.8, "2 eV": 8.2, "3 eV": 45, "5 eV": 7.4}, "colour_CIELAB": {"L*": 79, "a*": -3, "b*": -6, "C*": 7}, "sunlight_absorbed_by_an_opaque_piece_percent": 52, "daylight_through_a_10_nm_film_percent": 15, "width_of_hyperbolic_range_eV": 0.0, "absorption_of_a_small_sphere_in_water_um2_per_um3": {"400 to 700 nm": 3.2, "700 to 1350 nm": 0.36}, "mean_interband_ε2_from_800_to_2500_nm": 0.69}, "structure": {"cell": {"a": 4.065, "c": 6.668}, "sites": [["Mg", "1a", 0, 0, 0], ["Al", "2d", "1/3", "2/3", 0.3661], ["Si", "2d", "1/3", "2/3", 0.7543]], "relaxed_in": "r²SCAN", "starting_structure": "a calculated one from the Materials Project"}, "ground_state": {"method": "r²SCAN", "program": "dft", "energy_above_hull_meV_per_atom": 38, "magnetic_order": "none"}, "notes_on_the_results": {"notes": ["The free electrons' plasma energy is 1.91 eV (1.9 across c and 2.0 along c). The mean ε₁ first rises through zero at 0.46 eV, but with an ε₂ of 5.1 that is too damped to count as a plasmon. The lowest zero that is sharp, or has little loss, is the plasmon at 15.55 eV.", "Up to 8 eV, the mean ε₂ of the transitions between bands has a local peak of 50 at 3.1 eV. It is already over 1 at 0.3 eV, the lowest energy that is looked at, so no onset is given. But it falls under 1 higher up. Counting only energies below 5 eV, it stays there longest from 0.52 eV, and that stretch ends at 1.39 eV. A clear window, in which it stays under 1 just above the plasmon, is looked for only where the plasmon lies under 5 eV.", "At 633 nm, depending on the polarisation, it reflects 47% across c and 53% along c, a contrast of 6 points.", "The absorption of a small sphere of it in water has no strong, clear peak between 0.5 and 5 eV, but rises to 40 μm² per μm³ by 5 eV. The sphere's plasmon needs ε₁ near −3.5 and a small ε₂.", "From 2.95 eV to 3.23 eV, ε₁ is negative for one polarisation and positive for another. But to count as hyperbolic it has to be larger in size than ε₂ in both, and no such range is 0.05 eV wide. Within that stretch it comes nearest at 3.14 eV, where ε is 12 + 55i across c and −9.4 + 40i along c."]}, "run_times": {"this_property": ["r²SCAN single point with independent-particle optics (5 atoms, 756 k-points, 29 empty bands): 4.3 min on 4 vCPUs (AMD EPYC)."]}}